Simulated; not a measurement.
{"formula": "Ba2Ca3Rh2", "space_group": "C2/m", "property": "electric field gradients and quadrupole couplings", "method": {"name": "r²SCAN", "program": "dft", "known_error": "In our tests on 74 crystals, 83 quadrupole couplings of various elements lay typically 10% from the measured ones, and within 25% four times in five, though small ones can be far off."}, "notes": ["The gradients are for atoms at rest. Vzz is the tensor's principal value of largest size. A coupling is the size of eQVzz/h, for the isotope's tabulated quadrupole moment Q (Stone, IAEA, INDC(NDS)-0833, 2021). A site's number counts its element's sites in the structure's order."], "caution": "Some of these results are doubtful; see the notes after them.", "values": {"sites": {"Ba": {"Vzz_1e21_V_per_m2": 5.15, "asymmetry": 0.86, "Vzz_axis": "along b", "isotope": "137Ba", "quadrupole_coupling_size_MHz": 29.4, "highest_NQR_line_MHz": 16.4}, "Ca1": {"Vzz_1e21_V_per_m2": 4.47, "asymmetry": 0.04, "isotope": "43Ca", "quadrupole_coupling_size_MHz": 4.41, "highest_NQR_line_MHz": 0.944}, "Ca2": {"Vzz_1e21_V_per_m2": 1.43, "asymmetry": 0.23, "isotope": "43Ca", "quadrupole_coupling_size_MHz": 1.41, "highest_NQR_line_MHz": 0.3}, "Rh": {"Vzz_1e21_V_per_m2": -4.51, "asymmetry": 0.05}}}, "structure": {"cell": {"a": 13.041, "b": 4.125, "c": 9.386, "beta": 114.89}, "sites": [["Ba", "4i", 0.3288, 0, 0.2061], ["Ca", "2a", 0, 0, 0], ["Ca", "4i", 0.1316, 0, 0.4178], ["Rh", "4i", 0.3318, 0, 0.7738]], "relaxed_in": "r²SCAN", "starting_structure": "a calculated one from the Alexandria database"}, "ground_state": {"method": "r²SCAN", "program": "dft", "energy_above_hull_meV_per_atom": 66, "magnetic_order": "none"}, "notes_on_the_results": {"notes": ["At Ca1, Ca2 and Rh, a coarser mesh of k-points may change the gradient by up to a quarter, or by 0.04 × 10²¹ V/m² where it is small.", "Where the asymmetry is near 1, Vzz's sign and axis say little."]}, "run_times": {"this_property": ["r²SCAN single point with electric field gradients, 2 runs (7 atoms): 13 s (800 k-points) and 28 s (1,701 k-points) on 16 vCPUs (AMD EPYC)."]}}